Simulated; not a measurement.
{"material": "amorphous Sc₀.₉Mg₀.₁O₁.₄₅ on InP", "family": "amorphous insulators on silicon, germanium and other cubic channels", "design": {"channel": "InP", "host": "Sc", "guest": "Mg", "share": 0.1, "nitrogen": 0}, "what": "one periodic stack of amorphous Sc₀.₉Mg₀.₁O₁.₄₅ and InP(001), with two interfaces", "formula": "In48Mg6Sc54O99P40", "method": "A stack is periodic, with two abrupt interfaces on InP(001), and has no native oxide, interlayer, hydrogen or fixed charge. Both of the channel's faces end in In. The insulator has just enough extra anions to take the electrons of the faces' cut bonds. The insulator was melted and quenched between the faces by the learned potential PET-MAD, with every mass set to 25 u, under restraints that keep the channel whole, its back bonds free of anions, the anions apart and the film unpolarised. Then r²SCAN relaxed it for up to about eight steps at one k-point, with the channel's inner planes held, and lined up the two sides by the potentials at their atoms. The insulator's edges are medians over 6 cells of the glass alone, which PET-MAD quenched and r²SCAN relaxed. They are from PBE0 with 1/ε∞ of exact exchange, in one snapshot of PET-MAD's zero-point and 300 K vibrations. The channel's edges are HSE06's at r²SCAN's lattice, with the valence edge raised as spin–orbit coupling raises r²SCAN's. The code is our DFT code, but for the channel's lattice and spin–orbit shift and the glass's ε∞, which are VASP's.", "check_against_measurements": {"summary": "This method failed its check, against internal photoemission from one group on 12 channels and photoemission from seven groups on silicon. Between channels, a change in the insulator's conduction edge over the channel's valence edge was 0.68 eV off (root mean square), where 0.5 was allowed and predicting no change gives 0.70. A change of insulator was 0.69 eV off for electrons, against 0.64, and 0.87 for holes, against 0.92. Without silica, both were about twice as far off as predicting no change. Against internal photoemission, the conduction edges of insulators other than silica lay 0.5 eV too low on silicon, on average, and 0.5 eV too high on germanium. Barriers for holes were 0.7 eV too high on average, and Al₂O₃'s and HfO₂'s on silicon 0.9 to 2.3 eV too high. Nine of the alloy channels weren't compared, SiGe among them. The channel's gap, which the barrier for electrons subtracts, is unchecked, as are the density, the permittivity and the bonds.", "properties": {}}, "caveats": ["The potential feels no long-range field, and it sets where the ions near the interface end up, and so the interface's dipole. Melting eight pairs again in r²SCAN moved their mean barriers by up to 0.7 eV, and the standard errors leave that out.", "A stack has a gap if r²SCAN gives it over 0.3 eV at its one k-point. The others are averaged in, and the mean is unsound if they are the majority.", "By our own rule, a cell is partly crystallised if its cations' strongest Bragg peak is over half a perfect crystal's. Glassy ones have 0.15 to 0.4 of it, and some lie between.", "The hybrid's gaps of these glasses can miss those of real films by about 2 eV either way. Silica's is 9.9 eV against a measured 8.9 (Afanas'ev and Stesmans, 2000)."], "this_stack": {"electron_barrier_ev": 2.818, "hole_barrier_ev": 1.817, "r2scan_gap_at_one_k_point_ev": 1.695}, "mean_of_all_stacks": {"electron_barrier_ev": 2.649, "hole_barrier_ev": 1.986, "percent_with_a_gap": 100.0}, "partly_crystallised": false, "strongest_bragg_peak_of_the_cations": 0.291, "mean_atom_of_the_channel_faces": {"bonds_to_insulator_anions": 2.25, "bonds_to_insulator_cations": 0.562, "bonds_along_the_face": 0.0, "share_with_under_four_bonds": 0.062}, "largest_force_left_ev_angstrom": 0.389, "quench_ps": 14.1, "structure_from_learned_potential": {"lattice_angstrom": [[11.81, 0.0, 0.0], [0.0, 11.81, 0.0], [0.0, 0.0, 33.065]], "sites_fractional": [["In", 0.0371, 0.0235, 0.4534], ["In", 0.2596, 0.2492, 0.4503], ["In", 0.9905, 0.489, 0.442], ["In", 0.2821, 0.7974, 0.4495], ["In", 0.5113, 0.0562, 0.4578], ["In", 0.7675, 0.2541, 0.4458], ["In", 0.52, 0.5247, 0.4456], ["In", 0.7115, 0.7448, 0.4462], ["P", 0.135, 0.376, 0.4021], ["P", 0.3826, 0.1369, 0.4006], ["P", 0.1303, 0.8821, 0.4047], ["P", 0.3818, 0.6416, 0.4036], ["P", 0.6273, 0.3757, 0.4038], ["P", 0.8916, 0.122, 0.4049], ["P", 0.6161, 0.8967, 0.4062], ["P", 0.8726, 0.6365, 0.4049], ["In", 0.0054, 0.2526, 0.3574], ["In", 0.2556, 0.0058, 0.3579], ["In", 0.0027, 0.7538, 0.3588], ["In", 0.2578, 0.508, 0.3584], ["In", 0.5052, 0.2573, 0.3563], ["In", 0.7552, 0.0016, 0.3595], ["In", 0.5064, 0.7605, 0.3574], ["In", 0.753, 0.5035, 0.3585], ["P", 0.125, 0.125, 0.3125], ["P", 0.375, 0.375, 0.3125], ["P", 0.125, 0.625, 0.3125], ["P", 0.375, 0.875, 0.3125], ["P", 0.625, 0.125, 0.3125], ["P", 0.875, 0.375, 0.3125], ["P", 0.625, 0.625, 0.3125], ["P", 0.875, 0.875, 0.3125], ["In", 0.0, 0.0, 0.2679], ["In", 0.25, 0.25, 0.2679], ["In", 0.0, 0.5, 0.2679], ["In", 0.25, 0.75, 0.2679], ["In", 0.5, 0.0, 0.2679], ["In", 0.75, 0.25, 0.2679], ["In", 0.5, 0.5, 0.2679], ["In", 0.75, 0.75, 0.2679], ["P", 0.125, 0.375, 0.2232], ["P", 0.375, 0.125, 0.2232], ["P", 0.125, 0.875, 0.2232], ["P", 0.375, 0.625, 0.2232], ["P", 0.625, 0.375, 0.2232], ["P", 0.875, 0.125, 0.2232], ["P", 0.625, 0.875, 0.2232], ["P", 0.875, 0.625, 0.2232], ["In", 0.0, 0.25, 0.1786], ["In", 0.25, 0.0, 0.1786], ["In", 0.0, 0.75, 0.1786], ["In", 0.25, 0.5, 0.1786], ["In", 0.5, 0.25, 0.1786], ["In", 0.75, 0.0, 0.1786], ["In", 0.5, 0.75, 0.1786], ["In", 0.75, 0.5, 0.1786], ["P", 0.125, 0.125, 0.1339], ["P", 0.375, 0.375, 0.1339], ["P", 0.125, 0.625, 0.1339], ["P", 0.375, 0.875, 0.1339], ["P", 0.625, 0.125, 0.1339], ["P", 0.875, 0.375, 0.1339], ["P", 0.625, 0.625, 0.1339], ["P", 0.875, 0.875, 0.1339], ["In", 0.9929, 0.0054, 0.088], ["In", 0.2563, 0.2437, 0.0888], ["In", 0.0005, 0.4991, 0.0918], ["In", 0.258, 0.7465, 0.088], ["In", 0.4996, 0.9988, 0.086], ["In", 0.7482, 0.2498, 0.0872], ["In", 0.4977, 0.4984, 0.0883], ["In", 0.7518, 0.7551, 0.0877], ["P", 0.1323, 0.3804, 0.05], ["P", 0.3687, 0.1171, 0.0386], ["P", 0.1261, 0.8784, 0.0473], ["P", 0.3736, 0.6168, 0.039], ["P", 0.6141, 0.3683, 0.0424], ["P", 0.8742, 0.1323, 0.0379], ["P", 0.6348, 0.888, 0.037], ["P", 0.8757, 0.6174, 0.0461], ["In", 0.0121, 0.2711, 0.0004], ["In", 0.2126, 0.0124, 0.9956], ["In", 0.022, 0.7268, 0.0085], ["In", 0.2269, 0.4909, 0.992], ["In", 0.476, 0.2609, 0.9936], ["In", 0.7238, 0.0526, 0.9864], ["In", 0.5499, 0.7055, 0.009], ["In", 0.7536, 0.4862, 0.0014], ["O", 0.3897, 0.8427, 0.6593], ["O", 0.2482, 0.355, 0.724], ["O", 0.3162, 0.917, 0.7509], ["Sc", 0.7231, 0.7181, 0.627], ["O", 0.416, 0.1714, 0.4963], ["Sc", 0.8557, 0.9801, 0.6125], ["O", 0.0059, 0.7645, 0.7203], ["O", 0.9934, 0.9749, 0.5117], ["O", 0.2991, 0.1625, 0.9003], ["Sc", 0.7913, 0.3322, 0.8319], ["Sc", 0.9414, 0.3792, 0.5245], ["O", 0.8648, 0.3868, 0.4692], ["O", 0.6323, 0.0294, 0.8026], ["Sc", 0.038, 0.2672, 0.627], ["O", 0.6751, 0.4539, 0.7191], ["Sc", 0.9554, 0.6472, 0.5908], ["O", 0.2042, 0.9767, 0.8452], ["O", 0.2727, 0.8799, 0.5925], ["O", 0.0408, 0.9615, 0.5935], ["O", 0.2141, 0.8993, 0.5171], ["O", 0.1973, 0.1193, 0.5664], ["O", 0.6065, 0.1717, 0.9612], ["O", 0.5804, 0.8529, 0.6085], ["Sc", 0.2953, 0.0496, 0.5152], ["O", 0.9029, 0.3248, 0.6535], ["O", 0.2519, 0.6855, 0.7412], ["O", 0.2708, 0.6889, 0.5], ["O", 0.5193, 0.2993, 0.7581], ["Sc", 0.1856, 0.022, 0.6233], ["Sc", 0.8056, 0.0246, 0.7911], ["Sc", 0.9087, 0.8992, 0.9149], ["O", 0.5979, 0.6546, 0.6628], ["O", 0.8688, 0.3776, 0.9727], ["Sc", 0.7069, 0.4516, 0.5861], ["O", 0.9192, 0.9656, 0.6705], ["Sc", 0.1389, 0.7562, 0.9243], ["Sc", 0.7404, 0.0007, 0.6945], ["O", 0.6558, 0.5965, 0.4767], ["O", 0.4495, 0.5429, 0.7409], ["O", 0.1044, 0.7211, 0.6154], ["O", 0.4208, 0.6021, 0.818], ["O", 0.273, 0.3433, 0.5041], ["Sc", 0.769, 0.2283, 0.6315], ["O", 0.086, 0.0011, 0.7604], ["O", 0.111, 0.7844, 0.7969], ["Sc", 0.3621, 0.8105, 0.5339], ["Sc", 0.3379, 0.98, 0.8079], ["O", 0.6549, 0.6112, 0.976], ["O", 0.2508, 0.3858, 0.8781], ["O", 0.1104, 0.5192, 0.7201], ["O", 0.3375, 0.3548, 0.9674], ["Sc", 0.7571, 0.1458, 0.5359], ["Sc", 0.0883, 0.3725, 0.8414], ["O", 0.9356, 0.6295, 0.7918], ["Sc", 0.08, 0.3707, 0.7476], ["Mg", 0.9384, 0.1482, 0.879], ["O", 0.6835, 0.3838, 0.6418], ["Sc", 0.5534, 0.8191, 0.6755], ["Sc", 0.8616, 0.7761, 0.7599], ["Sc", 0.8159, 0.5154, 0.7715], ["O", 0.1486, 0.6462, 0.9725], ["O", 0.7401, 0.8988, 0.7503], ["O", 0.1463, 0.5266, 0.8111], ["Sc", 0.042, 0.6402, 0.8476], ["O", 0.3455, 0.0705, 0.6434], ["O", 0.7681, 0.9764, 0.5552], ["O", 0.3845, 0.3797, 0.8168], ["O", 0.5179, 0.7605, 0.5174], ["Sc", 0.5747, 0.1847, 0.8021], ["O", 0.7267, 0.0653, 0.6368], ["Sc", 0.5137, 0.6059, 0.5436], ["Mg", 0.0586, 0.1487, 0.7867], ["O", 0.3878, 0.6798, 0.5779], ["Sc", 0.1605, 0.8588, 0.7411], ["Sc", 0.0118, 0.8213, 0.6607], ["O", 0.4294, 0.4976, 0.4994], ["O", 0.7498, 0.653, 0.7461], ["O", 0.3856, 0.2983, 0.5769], ["Sc", 0.0384, 0.9153, 0.8284], ["Sc", 0.21, 0.29, 0.9286], ["O", 0.5563, 0.4455, 0.5611], ["Sc", 0.089, 0.6368, 0.7603], ["O", 0.8939, 0.4193, 0.7294], ["O", 0.6633, 0.1472, 0.4836], ["O", 0.6898, 0.4546, 0.8092], ["Sc", 0.1855, 0.0351, 0.9016], ["O", 0.0683, 0.4822, 0.4992], ["Sc", 0.8104, 0.4568, 0.6753], ["Sc", 0.5764, 0.3263, 0.6989], ["O", 0.7534, 0.7905, 0.5047], ["O", 0.1584, 0.277, 0.7967], ["O", 0.2079, 0.3326, 0.6286], ["Sc", 0.3975, 0.716, 0.7735], ["Sc", 0.3518, 0.433, 0.6178], ["O", 0.8585, 0.0765, 0.7349], ["Sc", 0.2918, 0.7208, 0.6254], ["Sc", 0.5766, 0.9056, 0.7657], ["Mg", 0.675, 0.1833, 0.9064], ["O", 0.9842, 0.8144, 0.9564], ["O", 0.9172, 0.1432, 0.6009], ["O", 0.9844, 0.4981, 0.8763], ["O", 0.6724, 0.6474, 0.5711], ["Mg", 0.8764, 0.8709, 0.526], ["O", 0.9751, 0.7409, 0.542], ["O", 0.3331, 0.1444, 0.7235], ["O", 0.3958, 0.143, 0.8115], ["O", 0.2483, 0.4805, 0.5678], ["O", 0.9462, 0.0879, 0.8237], ["O", 0.052, 0.2674, 0.8901], ["O", 0.1168, 0.1454, 0.66], ["Mg", 0.768, 0.6276, 0.5216], ["O", 0.1354, 0.1513, 0.9663], ["O", 0.1454, 0.9221, 0.6798], ["O", 0.3841, 0.9319, 0.4739], ["O", 0.9017, 0.1977, 0.5148], ["O", 0.4518, 0.8577, 0.8069], ["O", 0.0144, 0.2206, 0.7332], ["O", 0.4266, 0.3435, 0.666], ["Sc", 0.2402, 0.5209, 0.5114], ["O", 0.0162, 0.0109, 0.896], ["Sc", 0.5107, 0.4592, 0.7909], ["Sc", 0.4499, 0.3327, 0.5257], ["O", 0.2195, 0.9095, 0.9406], ["Sc", 0.6015, 0.6075, 0.7187], ["O", 0.7834, 0.0222, 0.9271], ["O", 0.0472, 0.2982, 0.5656], ["O", 0.817, 0.2659, 0.8882], ["Sc", 0.8365, 0.2478, 0.7371], ["O", 0.8325, 0.5777, 0.6334], ["O", 0.194, 0.6496, 0.8803], ["Sc", 0.4308, 0.9493, 0.6093], ["O", 0.5654, 0.234, 0.8616], ["O", 0.009, 0.7901, 0.8774], ["O", 0.9382, 0.3669, 0.8057], ["O", 0.3113, 0.5706, 0.6546], ["O", 0.527, 0.7593, 0.7356], ["O", 0.1671, 0.1214, 0.4795], ["O", 0.5462, 0.9786, 0.7087], ["Sc", 0.0244, 0.0616, 0.7057], ["Sc", 0.3876, 0.2553, 0.8593], ["O", 0.8816, 0.7916, 0.6146], ["O", 0.8573, 0.509, 0.5524], ["O", 0.7209, 0.8452, 0.6703], ["Mg", 0.3294, 0.2632, 0.7686], ["Sc", 0.2201, 0.3017, 0.5628], ["Sc", 0.3732, 0.9988, 0.7008], ["Sc", 0.2888, 0.2426, 0.6767], ["Sc", 0.2844, 0.5251, 0.7114], ["Sc", 0.6166, 0.863, 0.549], ["O", 0.7108, 0.2172, 0.6967], ["O", 0.7352, 0.2801, 0.5719], ["O", 0.4614, 0.9616, 0.5506], ["O", 0.7501, 0.2161, 0.7908], ["Sc", 0.1073, 0.8425, 0.5579], ["O", 0.0942, 0.3932, 0.9567], ["Sc", 0.0218, 0.1143, 0.5498], ["Sc", 0.2897, 0.5317, 0.8465], ["Sc", 0.9515, 0.3865, 0.9189], ["O", 0.8814, 0.8756, 0.809]]}, "structure_after_r2scan": {"lattice_angstrom": [[11.81, 0.0, 0.0], [0.0, 11.81, 0.0], [0.0, 0.0, 33.065]], "sites_fractional": [["In", 0.03, 0.0053, 0.4512], ["In", 0.2425, 0.2367, 0.4485], ["In", 0.9806, 0.4847, 0.4425], ["In", 0.2743, 0.7852, 0.4487], ["In", 0.4988, 0.0481, 0.4539], ["In", 0.766, 0.2361, 0.4496], ["In", 0.5128, 0.5085, 0.4465], ["In", 0.7019, 0.7352, 0.4451], ["P", 0.1277, 0.375, 0.4024], ["P", 0.3752, 0.1372, 0.399], ["P", 0.1275, 0.8721, 0.4023], ["P", 0.3802, 0.633, 0.4041], ["P", 0.6277, 0.3643, 0.4049], ["P", 0.8883, 0.1143, 0.4043], ["P", 0.6118, 0.8923, 0.4057], ["P", 0.8683, 0.6354, 0.405], ["In", 0.0012, 0.2493, 0.3577], ["In", 0.2521, 0.0017, 0.3579], ["In", 0.9983, 0.7489, 0.3579], ["In", 0.2549, 0.5045, 0.3586], ["In", 0.504, 0.2558, 0.3562], ["In", 0.7516, 0.9981, 0.3592], ["In", 0.5023, 0.7554, 0.3578], ["In", 0.7483, 0.4983, 0.3599], ["P", 0.125, 0.125, 0.3125], ["P", 0.375, 0.375, 0.3125], ["P", 0.125, 0.625, 0.3125], ["P", 0.375, 0.875, 0.3125], ["P", 0.625, 0.125, 0.3125], ["P", 0.875, 0.375, 0.3125], ["P", 0.625, 0.625, 0.3125], ["P", 0.875, 0.875, 0.3125], ["In", 0.0, 0.0, 0.2679], ["In", 0.25, 0.25, 0.2679], ["In", 0.0, 0.5, 0.2679], ["In", 0.25, 0.75, 0.2679], ["In", 0.5, 0.0, 0.2679], ["In", 0.75, 0.25, 0.2679], ["In", 0.5, 0.5, 0.2679], ["In", 0.75, 0.75, 0.2679], ["P", 0.125, 0.375, 0.2232], ["P", 0.375, 0.125, 0.2232], ["P", 0.125, 0.875, 0.2232], ["P", 0.375, 0.625, 0.2232], ["P", 0.625, 0.375, 0.2232], ["P", 0.875, 0.125, 0.2232], ["P", 0.625, 0.875, 0.2232], ["P", 0.875, 0.625, 0.2232], ["In", 0.0, 0.25, 0.1786], ["In", 0.25, 0.0, 0.1786], ["In", 0.0, 0.75, 0.1786], ["In", 0.25, 0.5, 0.1786], ["In", 0.5, 0.25, 0.1786], ["In", 0.75, 0.0, 0.1786], ["In", 0.5, 0.75, 0.1786], ["In", 0.75, 0.5, 0.1786], ["P", 0.125, 0.125, 0.1339], ["P", 0.375, 0.375, 0.1339], ["P", 0.125, 0.625, 0.1339], ["P", 0.375, 0.875, 0.1339], ["P", 0.625, 0.125, 0.1339], ["P", 0.875, 0.375, 0.1339], ["P", 0.625, 0.625, 0.1339], ["P", 0.875, 0.875, 0.1339], ["In", 0.995, 0.0036, 0.0883], ["In", 0.2557, 0.243, 0.0886], ["In", 0.0014, 0.4977, 0.0917], ["In", 0.2582, 0.7469, 0.0882], ["In", 0.4979, 0.997, 0.0873], ["In", 0.7533, 0.2462, 0.0879], ["In", 0.4998, 0.497, 0.0886], ["In", 0.754, 0.7506, 0.0887], ["P", 0.1313, 0.3787, 0.0496], ["P", 0.3651, 0.11, 0.0399], ["P", 0.1273, 0.8772, 0.0469], ["P", 0.3742, 0.6152, 0.0398], ["P", 0.6211, 0.367, 0.0442], ["P", 0.8773, 0.1281, 0.0384], ["P", 0.6293, 0.8752, 0.0406], ["P", 0.8764, 0.6152, 0.0458], ["In", 0.0169, 0.2661, 0.999], ["In", 0.2098, 0.0091, 0.9936], ["In", 0.0246, 0.7243, 0.0087], ["In", 0.233, 0.4914, 0.9937], ["In", 0.4844, 0.2516, 0.9999], ["In", 0.7205, 0.0297, 0.9955], ["In", 0.5517, 0.695, 0.0078], ["In", 0.7596, 0.4799, 0.001], ["O", 0.3538, 0.8178, 0.6574], ["O", 0.2227, 0.3304, 0.7171], ["O", 0.2836, 0.8928, 0.7489], ["Sc", 0.6913, 0.6992, 0.6261], ["O", 0.4011, 0.153, 0.4961], ["Sc", 0.8245, 0.9629, 0.6106], ["O", 0.9718, 0.7407, 0.7207], ["O", 0.9716, 0.9572, 0.5087], ["O", 0.2832, 0.1571, 0.8967], ["Sc", 0.708, 0.3062, 0.837], ["Sc", 0.9219, 0.3717, 0.5241], ["O", 0.8566, 0.3798, 0.4675], ["O", 0.6029, 0.004, 0.8012], ["Sc", 0.0081, 0.2449, 0.6248], ["O", 0.6541, 0.4339, 0.719], ["Sc", 0.9243, 0.6324, 0.5898], ["O", 0.1746, 0.975, 0.8427], ["O", 0.2289, 0.8535, 0.5893], ["O", 0.0026, 0.9473, 0.5887], ["O", 0.1954, 0.8783, 0.5093], ["O", 0.1657, 0.0945, 0.5637], ["O", 0.6045, 0.1485, 0.9691], ["O", 0.546, 0.83, 0.6053], ["Sc", 0.2839, 0.0293, 0.513], ["O", 0.8766, 0.3073, 0.6528], ["O", 0.22, 0.6659, 0.7387], ["O", 0.2555, 0.6639, 0.4965], ["O", 0.4848, 0.2781, 0.7527], ["Sc", 0.1468, 0.995, 0.6212], ["Sc", 0.7755, 0.0035, 0.7906], ["Sc", 0.9048, 0.9012, 0.9174], ["O", 0.57, 0.6316, 0.6626], ["O", 0.8809, 0.3783, 0.9721], ["Sc", 0.6735, 0.4398, 0.5896], ["O", 0.8836, 0.9413, 0.6689], ["Sc", 0.1335, 0.7553, 0.9236], ["Sc", 0.7094, 0.9771, 0.6934], ["O", 0.6534, 0.5828, 0.4718], ["O", 0.4205, 0.5193, 0.7369], ["O", 0.065, 0.6898, 0.6201], ["O", 0.388, 0.5815, 0.8149], ["O", 0.2573, 0.3258, 0.5032], ["Sc", 0.7387, 0.2122, 0.6312], ["O", 0.0564, 0.9799, 0.7593], ["O", 0.0824, 0.767, 0.7958], ["Sc", 0.3289, 0.7821, 0.5348], ["Sc", 0.3076, 0.9624, 0.8052], ["O", 0.6565, 0.6008, 0.9753], ["O", 0.2921, 0.3853, 0.8863], ["O", 0.0843, 0.501, 0.7169], ["O", 0.3491, 0.3474, 0.9744], ["Sc", 0.73, 0.1351, 0.5375], ["Sc", 0.0132, 0.3876, 0.8329], ["O", 0.9091, 0.6086, 0.792], ["Sc", 0.0552, 0.3428, 0.7351], ["Mg", 0.9196, 0.1581, 0.8731], ["O", 0.6604, 0.3681, 0.6437], ["Sc", 0.5182, 0.7934, 0.6745], ["Sc", 0.8333, 0.7504, 0.7624], ["Sc", 0.7803, 0.4886, 0.776], ["O", 0.1504, 0.6442, 0.9725], ["O", 0.7134, 0.8748, 0.7495], ["O", 0.1181, 0.5226, 0.8122], ["Sc", 0.0299, 0.6516, 0.8461], ["O", 0.3096, 0.0432, 0.6409], ["O", 0.7364, 0.9639, 0.5538], ["O", 0.3308, 0.3583, 0.8083], ["O", 0.4875, 0.7378, 0.5193], ["Sc", 0.5416, 0.1582, 0.7939], ["O", 0.698, 0.0484, 0.6361], ["Sc", 0.4811, 0.5869, 0.5486], ["Mg", 0.0288, 0.1337, 0.7828], ["O", 0.3497, 0.6623, 0.5786], ["Sc", 0.128, 0.8338, 0.7391], ["Sc", 0.9728, 0.7928, 0.6615], ["O", 0.4335, 0.472, 0.5018], ["O", 0.7189, 0.6324, 0.7491], ["O", 0.361, 0.2619, 0.5763], ["Sc", 0.0139, 0.9097, 0.8237], ["Sc", 0.2371, 0.2897, 0.9327], ["O", 0.5016, 0.4392, 0.58], ["Sc", 0.0595, 0.6108, 0.7596], ["O", 0.8701, 0.3951, 0.7322], ["O", 0.6448, 0.1348, 0.4832], ["O", 0.6344, 0.4422, 0.8069], ["Sc", 0.1639, 0.0367, 0.8994], ["O", 0.0527, 0.4712, 0.5008], ["Sc", 0.7895, 0.4399, 0.6771], ["Sc", 0.5522, 0.3112, 0.6964], ["O", 0.7203, 0.7782, 0.5059], ["O", 0.0863, 0.2855, 0.7913], ["O", 0.1756, 0.3028, 0.626], ["Sc", 0.3633, 0.6989, 0.7717], ["Sc", 0.3546, 0.4137, 0.6137], ["O", 0.8251, 0.0535, 0.7341], ["Sc", 0.2485, 0.6945, 0.6259], ["Sc", 0.5503, 0.8787, 0.7649], ["Mg", 0.6791, 0.1298, 0.9167], ["O", 0.9834, 0.8079, 0.9563], ["O", 0.8785, 0.1298, 0.5959], ["O", 0.97, 0.5187, 0.878], ["O", 0.6436, 0.6162, 0.5705], ["Mg", 0.8454, 0.8599, 0.525], ["O", 0.9478, 0.7295, 0.5401], ["O", 0.298, 0.1201, 0.7192], ["O", 0.3666, 0.1229, 0.8055], ["O", 0.2386, 0.4549, 0.5671], ["O", 0.9231, 0.0721, 0.8214], ["O", 0.0204, 0.289, 0.8831], ["O", 0.077, 0.1164, 0.6562], ["Mg", 0.7411, 0.6134, 0.5215], ["O", 0.1383, 0.1546, 0.9669], ["O", 0.108, 0.8944, 0.6777], ["O", 0.3715, 0.926, 0.469], ["O", 0.8701, 0.189, 0.5118], ["O", 0.4198, 0.8374, 0.8053], ["O", 0.9805, 0.1927, 0.728], ["O", 0.4065, 0.3142, 0.6618], ["Sc", 0.2225, 0.4989, 0.5114], ["O", 0.9939, 0.032, 0.9017], ["Sc", 0.4689, 0.4385, 0.7884], ["Sc", 0.4245, 0.305, 0.5258], ["O", 0.2083, 0.9122, 0.9381], ["Sc", 0.5765, 0.5867, 0.7195], ["O", 0.7626, 0.99, 0.9356], ["O", 0.022, 0.2783, 0.5629], ["O", 0.7724, 0.2231, 0.8849], ["Sc", 0.803, 0.2251, 0.7365], ["O", 0.8029, 0.56, 0.6333], ["O", 0.1809, 0.6482, 0.8788], ["Sc", 0.3911, 0.9209, 0.608], ["O", 0.5389, 0.2374, 0.8483], ["O", 0.0038, 0.8029, 0.8771], ["O", 0.8543, 0.374, 0.8169], ["O", 0.2885, 0.5453, 0.6517], ["O", 0.4951, 0.7361, 0.7343], ["O", 0.1534, 0.1075, 0.4774], ["O", 0.5144, 0.9535, 0.7084], ["Sc", 0.9901, 0.0354, 0.7038], ["Sc", 0.365, 0.249, 0.8534], ["O", 0.8462, 0.7746, 0.612], ["O", 0.8343, 0.4961, 0.5526], ["O", 0.6845, 0.8241, 0.6685], ["Mg", 0.314, 0.2438, 0.7602], ["Sc", 0.1965, 0.2792, 0.5643], ["Sc", 0.341, 0.9734, 0.6992], ["Sc", 0.267, 0.2168, 0.6696], ["Sc", 0.2586, 0.5044, 0.7084], ["Sc", 0.5818, 0.8532, 0.5465], ["O", 0.6813, 0.1976, 0.6953], ["O", 0.693, 0.2707, 0.5714], ["O", 0.4206, 0.9409, 0.5492], ["O", 0.7149, 0.1964, 0.7886], ["Sc", 0.0749, 0.8396, 0.549], ["O", 0.1147, 0.394, 0.955], ["Sc", 0.9932, 0.1008, 0.5473], ["Sc", 0.2641, 0.5149, 0.8472], ["Sc", 0.9741, 0.4096, 0.9215], ["O", 0.8552, 0.8586, 0.8096]]}, "definitions": "The barrier for holes is the channel's valence edge less the insulator's, and that for electrons is the insulator's conduction edge less the channel's. By our own rule, the glass's valence edge passes over one filled level for every 20 anions, which in oxides usually puts it 0.2 to 0.7 eV under the highest, and with nitrogen can put it further. Its conduction edge passes over up to as many empty levels that are spread over fewer than ten atoms.", "run_times": ["r²SCAN and HSE06 on the channel's crystal in our DFT code (8 atoms): 28 s on 16 vCPUs (AMD EPYC).", "melt, quench and vibrations of the glass with PET-MAD, 6 runs (108 atoms): 917 to 2,908 s each on 4 vCPUs (AMD EPYC, Intel Xeon).", "r²SCAN relaxation of the glass in our DFT code, 6 runs (108 atoms): 104 to 347 s each on 16 vCPUs (AMD EPYC, Intel Xeon).", "levels of the glass in our DFT code, once with HSE06 and twice with dielectric-dependent PBE0, 6 runs (108 atoms): 238 to 462 s each on 16 vCPUs (AMD EPYC).", "melt and quench of the insulator on the channel with PET-MAD, 10 runs (247 atoms): 612 to 2,354 s each on 16 vCPUs (AMD EPYC, Intel Xeon).", "r²SCAN relaxation of the stack in our DFT code, 10 runs (247 atoms): 289 to 484 s each on 16 vCPUs (AMD EPYC, Intel Xeon)."]}